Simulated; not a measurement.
{"formula": "Se2O5", "space_group": "P2_1/c", "property": "surface energy and band edges", "of": {"face": "(0 0 1)", "termination": "O, with O at 1.14 Å and Se at 1.23 Å beneath it as cut"}, "method": {"name": "r²SCAN+rVV10 on a slab, with HSE06 for the band edges that are marked so", "program": "dft", "known_error": "In our tests on ten faces, ionisation energies were on average 0.4 eV off in HSE06 and 0.8 in r²SCAN, and up to 1.1 and 1.7 too low (MgO), and seven faces' affinities 0.3 and 0.4 eV off on average, and up to 0.9 and 1.2; the surface energy is untested."}, "notes": ["The band edges are the crystal's own, and leave out the face's states in the gap.", "Layers, chains or molecules can stay where the learned potential left them, with forces under the limit, so the outer atoms' moves are unsure.", "The cut breaks no bond between nearest neighbours.", "The slab is bare and stoichiometric. A learned potential (PET-OMat) chose its cut and starting positions, from which r²SCAN+rVV10 relaxed it, with its middle held. A reconstruction may have been missed.", "The remaining notes are on the crystal's structure and ground state.", "The gap in r²SCAN+rVV10 is typically 20 to 30% too narrow, by our tests."], "caution": "The crystal's structure or ground state is in some doubt; see the notes after the results.", "values": {"surface_energy_J_per_m2": 0.21, "ionisation_energy_eV": 8.37, "electron_affinity_eV": 4.72, "ionisation_energy_hse06_eV": 9.01, "electron_affinity_hse06_eV": 4.34, "gap_at_face_eV": 3.52, "empty_surface_states_below_conduction_bottom_eV": 0.13, "tensile_surface_stress_averaged_over_directions_N_per_m": 0.3, "outer_atoms_move_out_from_slab_middle_A": {"O": 0.02}}, "structure": {"cell": {"a": 4.494, "b": 6.956, "c": 13.59, "beta": 92.37}, "sites": [["Se", "4e", 0.0015, 0.2033, 0.1291], ["Se", "4e", 0.1483, 0.2483, 0.8618], ["O", "4e", 0.2082, 0.6098, 0.8777], ["O", "4e", 0.2073, 0.154, 0.0384], ["O", "4e", 0.2062, 0.7567, 0.6408], ["O", "4e", 0.2332, 0.5167, 0.3446], ["O", "4e", 0.2476, 0.2103, 0.2294]], "relaxed_in": "r²SCAN+rVV10", "starting_structure": "a measured one from the Crystallography Open Database", "slab": {"atoms": 56, "thickness_A": 27.2, "surface_cell": {"a": 4.49, "b": 6.96, "gamma": 90.0}}}, "ground_state": {"method": "r²SCAN+rVV10", "program": "dft", "energy_above_hull_meV_per_atom": 81, "magnetic_order": "none"}, "notes_on_the_results": {"notes": ["The remaining notes are on the crystal's structure and ground state.", "Learned potentials relaxed some other structures of this formula and put them higher, and DFT didn't calculate them, so one may still be lower."]}, "run_times": {"this_property": ["The learned potential PET-OMat, first guess at the structure, which DFT may not use (28 atoms): 9 s on 4 vCPUs (Intel Xeon).", "The learned potential PET-OMat, screening and relaxations of candidate slabs, 4 runs: from 90 s (at most 128 atoms, 1 face) to 15 min (at most 128 atoms, 13 faces) on 16 vCPUs (AMD EPYC), summing to 25 min.", "r²SCAN+rVV10 relaxation in a fixed cell, 6 runs (cell with vacuum): from 20 s (28 atoms, 12 k-points, 9 steps) to 2.0 min (140 atoms, 6 k-points, 5 steps) on 16 vCPUs (AMD EPYC), summing to 7.2 min.", "r²SCAN+rVV10 single point, 11 runs: from 7 s (28 atoms, 30 k-points) to 63 s (140 atoms, 6 k-points, cell with vacuum) on 16 vCPUs, summing to 4.5 min.", "r²SCAN+rVV10 single point (28 atoms, 6 k-points, cell with vacuum): 14 s on 4 vCPUs (AMD EPYC).", "r²SCAN+rVV10 single point with band energies, 3 runs (cell with vacuum): from 45 s (56 atoms, 15 k-points, bands at 35 k-points) to 2.9 min (140 atoms, 6 k-points, bands at 17 k-points) on 16 vCPUs (AMD EPYC), summing to 5.7 min.", "r²SCAN+rVV10 single point with band energies, 2 runs (28 atoms, bands at 1 k-point): 11 s (20 k-points) and 17 s (18 k-points) on 4 vCPUs (AMD EPYC).", "HSE06 single point with band energies (28 atoms, 18 k-points, bands at 4 k-points): 40 s on 16 vCPUs (AMD EPYC).", "HSE06 single point, 2 runs (84 atoms, 2 k-points, cell with vacuum): 9.0 to 38 min each on 32 vCPUs (AMD EPYC).", "HSE06 single point (28 atoms, 6 k-points, cell with vacuum): 2.0 min on 16 vCPUs (AMD EPYC).", "Together these used 37 vCPU-hours.", "These runs were for 3 cuts of its faces together."]}}